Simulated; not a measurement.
{"formula": "CaNi2Zn5", "space_group": "Immm", "property": "electric field gradients and quadrupole couplings", "method": {"name": "r²SCAN", "program": "dft", "known_error": "In our tests on 74 crystals, 83 quadrupole couplings of various elements lay typically 10% from the measured ones, and within 25% four times in five, though small ones can be far off."}, "notes": ["The gradients are for atoms at rest. Vzz is the tensor's principal value of largest size. A coupling is the size of eQVzz/h, for the isotope's tabulated quadrupole moment Q (Stone, IAEA, INDC(NDS)-0833, 2021). A site's number counts its element's sites in the structure's order."], "caution": "Some of these results are doubtful; see the notes after them.", "values": {"sites": {"Ca": {"Vzz_1e21_V_per_m2": 3.14, "asymmetry": 0.27, "isotope": "43Ca", "quadrupole_coupling_size_MHz": 3.09, "highest_NQR_line_MHz": 0.658}, "Ni": {"Vzz_1e21_V_per_m2": null}, "Zn1": {"Vzz_1e21_V_per_m2": -8.56, "asymmetry": 0.16, "Vzz_axis": "along c (towards a neighbouring Ni)", "isotope": "67Zn", "quadrupole_coupling_size_MHz": 25.3, "highest_NQR_line_MHz": 7.54}, "Zn2": {"Vzz_1e21_V_per_m2": 4.56, "asymmetry": 0.81, "Vzz_axis": "along c", "isotope": "67Zn", "quadrupole_coupling_size_MHz": 13.4, "highest_NQR_line_MHz": 3.67}}}, "structure": {"cell": {"a": 3.868, "b": 7.104, "c": 9.322}, "sites": [["Ca", "2a", 0, 0, 0], ["Ni", "4j", 0.5, 0, 0.25], ["Zn", "2d", 0.5, 0, 0.5], ["Zn", "8l", 0, 0.1842, 0.3393]], "relaxed_in": "r²SCAN", "starting_structure": "a calculated one from the Alexandria database"}, "ground_state": {"method": "r²SCAN", "program": "dft", "energy_above_hull_meV_per_atom": 104, "magnetic_order": "none"}, "notes_on_the_results": {"notes": ["In 10²¹ V/m², Vzz comes out as −0.28 (asymmetry 0.09) at Ni. That isn't given as a value, since it changes much with the k-points.", "At Ca, a coarser mesh of k-points may change the gradient by up to a quarter, or by 0.04 × 10²¹ V/m² where it is small.", "Where the asymmetry is near 1, Vzz's sign and axis say little."]}, "run_times": {"this_property": ["r²SCAN single point with electric field gradients, 2 runs (8 atoms): 17 s (1,728 k-points) and 42 s (3,456 k-points) on 16 vCPUs (Intel Xeon)."]}}